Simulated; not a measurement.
{"formula": "K6MnTe4", "space_group": "P6_3mc", "property": "electronic permittivity and Born charges", "method": {"name": "HSE06 perturbation theory, with the ions held, on the structure from r²SCAN+rVV10, in its magnetic order", "program": "dft", "known_error": "In our tests of HSE06 on 15 magnetic insulators, beside four in which it gave no value or didn't finish, the electronic permittivity was typically 6% from the measured one, and no crystal's mean error was much over 10%, except in two compounds of Eu, whose values were 20 and 51% too high."}, "notes": ["The indices and the reflectance, at normal incidence, hold well below the gap and above the vibrations, and the polarisability is by Clausius and Mossotti's relation. A single permittivity is a mean over directions, and the single index and the reflectance follow from the mean electronic permittivity. The principal indices are listed lowest first, and the birefringence is their spread.", "Tensors have x along a and y in the plane of a and b, and a Born tensor is that of the atom at its site's listed position, with a row for each direction of the field. An element's sites are numbered in the structure's order.", "The structure's stability wasn't tested in HSE06.", "The values leave out spin–orbit coupling.", "The remaining notes are on the crystal's structure and ground state.", "Without a U, the gap in r²SCAN+rVV10 of a compound with moments on an open d shell can be several times too narrow.", "r²SCAN+rVV10 can choose the wrong magnetic order, or give one to a crystal that really has none."], "structure": {"cell": {"a": 10.932, "c": 8.241}, "sites": [["K", "6c", 0.1481, 0.8519, 0], ["K", "6c", 0.4767, 0.5233, 0.3123], ["Mn", "2b", "1/3", "2/3", 0.6938], ["Te", "2b", "1/3", "2/3", 0.0299], ["Te", "6c", 0.194, 0.806, 0.5916]], "relaxed_in": "r²SCAN+rVV10", "starting_structure": "a measured one from the Crystallography Open Database"}, "values": {"electronic_permittivity": 3.8, "refractive_index": 1.95, "principal_refractive_indices": [1.939, 1.939, 1.968], "birefringence": 0.029, "reflectance_below_the_gap": 0.104, "electronic_polarisability_Å3_per_formula_unit": 49.1, "electronic_permittivity_tensor": [[3.76, 0, 0], [0, 3.76, 0], [0, 0, 3.87]], "born_charges_e": [{"site": "K1", "mean": 1.05, "tensor": [[0.99, 0.15, -0.07], [0.15, 1.17, 0.04], [-0.15, 0.08, 0.99]]}, {"site": "K2", "mean": 1.07, "tensor": [[1.19, -0.27, -0.15], [-0.27, 0.88, 0.09], [-0.06, 0.04, 1.14]]}, {"site": "Mn", "mean": 1.52, "tensor": [[1.5, 0, 0], [0, 1.5, 0], [0, 0, 1.57]]}, {"site": "Te1", "mean": -1.95, "tensor": [[-1.67, 0, 0], [0, -1.67, 0], [0, 0, -2.5]]}, {"site": "Te2", "mean": -1.97, "tensor": [[-2.13, 0.13, -0.24], [0.13, -1.98, 0.14], [-0.21, 0.12, -1.82]]}]}, "ground_state": {"method": "r²SCAN+rVV10", "program": "dft", "energy_above_hull_meV_per_atom": 0, "magnetic_order": "antiferromagnetic"}, "notes_on_the_results": {"notes": ["The remaining notes are on the crystal's structure and ground state.", "The spins lie 7.5 Å or more apart and hardly couple, so they would be paramagnetic at all but the lowest temperatures."]}, "run_times": {"this_property": ["HSE06 single point (22 atoms, 12 k-points, spin-polarised): 88 s on 16 vCPUs (AMD EPYC).", "HSE06 DFPT permittivity and Born charges with their ground state (22 atoms, 12 k-points, further k-points of its own for the field's response, spin-polarised): 28 min on 32 vCPUs (AMD EPYC).", "Together these used 15 vCPU-hours."]}}